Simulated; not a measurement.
{"formula": "Zn2SbBr", "space_group": "I-42d", "property": "orbital make-up of the electronic states", "method": {"name": "r²SCAN+rVV10, with Löwdin's projections of the states", "program": "our DFT code", "known_error": "In our tests on 61 crystals, our DFT code and VASP agreed within 0.05 eV on a centre and 1 point on a share nine times in ten, but another choice of orbitals often changes a share by 10 to 60% of itself, and typically moves a centre by 0.1 eV, or by 0.3 for an early metal's d and 0.7 for a metal's p."}, "notes": ["Our DFT code projects the states on free atoms' orbitals, made orthogonal by Löwdin's method, and our own script averages over energy, so counts and shares are approximate.", "A shell's centre is the mean energy of the middle 80% of its filled states, over all its element's atoms, and its marks are the means around their 10% and 90% points. Its count includes its share of the bonds, so a formally empty shell has one too.", "In our tests against measurement (in arXiv:1505.05245 and arXiv:2007.11150), r²SCAN put the d states of Zn and Cd 1.6 to 3.2 eV too high.", "Energies are from the valence-band top, and states are counted down to −17 eV. A shell may have gaps between its marks, so its centre is a mean and needn't be a level. Weight in a distant band can pull a mark far out, and the centre too.", "The shares of the highest filled and the lowest empty state are means over any states that are degenerate with them. Those within 0.3 eV can differ, since a flatter band nearby can outweigh that state.", "These states are calculated without spin–orbit coupling, which would split Br 4p and Sb 5p.", "The remaining notes are on the crystal's structure and ground state.", "The gap in r²SCAN+rVV10 is typically 20 to 30% too narrow, by our tests."], "caution": "Some of these results are doubtful; see the notes after them.", "values": {"filled_shells": {"Zn 3d": {"electrons_per_atom": 10.0, "centre_eV": -6.67, "lower_mark_eV": -6.8, "upper_mark_eV": -6.4}, "Sb 5s": {"electrons_per_atom": 1.8, "centre_eV": -8.61, "lower_mark_eV": -9.5, "upper_mark_eV": -4.3}, "Sb 5p": {"electrons_per_atom": 4.5, "centre_eV": -1.49, "lower_mark_eV": -4.7, "upper_mark_eV": -0.2}, "Br 4p": {"electrons_per_atom": 5.6, "centre_eV": -3.88, "lower_mark_eV": -5.5, "upper_mark_eV": -1.9}}, "shares_within_0.3_eV_of_the_valence_band_top_percent": {"Sb 5p": 80, "Br 4p": 7, "Zn 3d": 3, "the rest": 10}, "shares_within_0.3_eV_of_the_conduction_band_bottom_percent": {"Sb 5s": 22, "Sb 5p": 6, "Br 4p": 2, "the rest": 69}, "shares_of_the_highest_filled_state_percent": {"Sb 5p": 74, "Br 4p": 14, "Zn 3d": 3, "the rest": 9}, "shares_of_the_lowest_empty_state_percent": {"Sb 5s": 26, "the rest": 74}}, "structure": {"cell": {"a": 5.954, "c": 12.539}, "sites": [["Zn", "8d", 0.2245, 0.25, 0.125], ["Sb", "4a", 0, 0, 0], ["Br", "4b", 0, 0, 0.5]], "relaxed_in": "r²SCAN+rVV10", "starting_structure": "a calculated one from the Alexandria database"}, "ground_state": {"method": "r²SCAN+rVV10", "program": "our DFT code", "energy_above_hull_meV_per_atom": 77, "magnetic_order": "none"}, "notes_on_the_results": {"notes": ["The rest of the states lies in shells that aren't named, such as most elements' outer s, or in no orbital, as between the atoms. At the conduction-band bottom it is so large that the named shells are a poor description. Most metals' empty p shells aren't projected on, so their neighbours' counts and shares take in part of that weight."]}, "run_times": {"this_property": ["Our DFT code, r²SCAN+rVV10 single point with density of states (8 atoms, 5×5×5 k-mesh, 11×11×11 k-mesh for the density of states): 19 s on 16 vCPUs (Intel Xeon)."]}}